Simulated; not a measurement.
{"formula": "Y4RuZn3", "space_group": "P4/mmm", "property": "orbital make-up of the electronic states", "method": {"name": "r²SCAN, with Löwdin's projections of the states", "program": "our DFT code", "known_error": "In our tests on 61 crystals, our DFT code and VASP agreed within 0.05 eV on a centre and 1 point on a share nine times in ten, but another choice of orbitals often changes a share by 10 to 60% of itself, and typically moves a centre by 0.1 eV, or by 0.3 for an early metal's d and 0.7 for a metal's p."}, "notes": ["Our DFT code projects the states on free atoms' orbitals, made orthogonal by Löwdin's method, and our own script averages over energy, so counts and shares are approximate.", "A shell's centre is the mean energy of the middle 80% of its filled states, over all its element's atoms, and its marks are the means around their 10% and 90% points. Its count includes its share of the bonds, so a formally empty shell has one too.", "In our tests against measurement (in arXiv:1505.05245 and arXiv:2007.11150), r²SCAN put the d states of Zn and Cd 1.6 to 3.2 eV too high.", "Energies are from the Fermi level, and states are counted down to −12 eV, or −17 for Y 4d and Zn 3d. A shell may have gaps between its marks, so its centre is a mean and needn't be a level. Weight in a distant band can pull a mark far out, and the centre too.", "Densities of states are of both spins, and are converged to about 5%, except beside narrow peaks and in dips. Those at the Fermi level are averaged over about 0.1 eV, so beside a steep edge they take in its tail.", "The rest of the states lies in shells that aren't named, such as most elements' outer s, or in no orbital, as between the atoms. Most metals' empty p shells aren't projected on, so their neighbours' counts and shares take in part of that weight.", "The d shell of Y is wide enough to take in part of the neighbours' states, so its weight in the filled states and at the Fermi level can be too high."], "values": {"filled_shells": {"Y 4d": {"electrons_per_atom": 2.4, "centre_eV": -1.77, "lower_mark_eV": -4.4, "upper_mark_eV": -0.3}, "Ru 4d": {"electrons_per_atom": 7.5, "centre_eV": -1.71, "lower_mark_eV": -2.6, "upper_mark_eV": -0.9}, "Zn 3d": {"electrons_per_atom": 9.9, "centre_eV": -7.21, "lower_mark_eV": -7.3, "upper_mark_eV": -7.1}}, "states_at_the_fermi_level_per_eV_per_atom": 0.73, "mean_states_per_eV_per_atom_in_ranges_from_the_fermi_level": {"−1.5 to 0 eV": 0.82, "−0.3 to 0 eV": 0.73, "0 to 0.3 eV": 0.71, "0 to 1.5 eV": 0.55}, "shares_at_the_fermi_level_percent": {"Y 4d": 62, "Ru 4d": 7, "Zn 3d": 1, "the rest": 30}, "states_at_the_fermi_level_per_eV_per_atom_of_its_element": {"Y 4d": 0.91, "Ru 4d": 0.42, "Zn 3d": 0.017}}, "structure": {"cell": {"a": 3.511, "c": 14.205}, "sites": [["Y", "2g", 0, 0, 0.1142], ["Y", "2g", 0, 0, 0.3722], ["Ru", "1c", 0.5, 0.5, 0], ["Zn", "1d", 0.5, 0.5, 0.5], ["Zn", "2h", 0.5, 0.5, 0.2465]], "relaxed_in": "r²SCAN", "starting_structure": "a calculated one from the Alexandria database"}, "ground_state": {"method": "r²SCAN", "program": "our DFT code", "energy_above_hull_meV_per_atom": 11, "magnetic_order": "none"}, "notes_on_the_results": {"notes": ["Within 1.5 eV of the Fermi level the density of states, per eV and atom and averaged over about 0.1 eV, is highest (1.26) at the lower end of that range. Within 1.5 eV of the Fermi level it is lowest (0.35) at +0.60 eV."]}, "run_times": {"this_property": ["Our DFT code, r²SCAN single point with density of states (8 atoms, 300 k-points, 1,805-point k-mesh for the density of states): 15 s on 16 vCPUs (AMD EPYC)."]}}